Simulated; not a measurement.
{"formula": "SnS2", "space_group": "P6_3mc", "property": "band gap under pressure", "method": {"name": "r²SCAN+rVV10, from cells of slightly less and more volume with the shape and atoms relaxed, at 0 K", "program": "dft", "known_error": "In our tests of r²SCAN on nine mostly stiff crystals without moments, the gap's dE/d ln V was on average 1.0 eV from the measured one and its dE/dP 7 meV per GPa, though a soft crystal's error per GPa can be many times that."}, "notes": ["Its molecules, chains or layers are only weakly bound to one another, so the modulus, and any slope per GPa, is rough.", "The slopes leave out spin–orbit coupling, which can change them.", "The remaining notes are on the crystal's structure and ground state.", "The gap in r²SCAN+rVV10 is typically 20 to 30% too narrow, by our tests."], "structure": {"cell": {"a": 3.661, "c": 11.942}, "sites": [["Sn", "2b", "1/3", "2/3", 0], ["S", "2a", 0, 0, 0.1227], ["S", "2b", "1/3", "2/3", 0.3774]], "relaxed_in": "r²SCAN+rVV10", "starting_structure": "a calculated one from the Materials Project"}, "values": {"gap_slope_with_pressure_meV_per_GPa": null, "gap_slope_with_log_volume_eV": null, "least_direct_gap_slope_with_log_volume_eV": 1.7, "hydrostatic_bulk_modulus_GPa": 25.2}, "measured": ["Measured on SnS2 (berndtite, P-3m1): bulk modulus 29 GPa (single crystal, isothermal, linear P-V fit to 5 GPa, static compression).", "Measured on SnS2 (P-3m1): bulk modulus 27.9 GPa."], "ground_state": {"method": "r²SCAN+rVV10", "program": "dft", "energy_above_hull_meV_per_atom": 0, "band_gap_eV": 1.56, "band_gap_with_spin_orbit_eV": 1.56, "magnetic_order": "none"}, "notes_on_the_results": {"notes": ["With 2% less and more volume (steps of 0.02 in ln V), and the shape and atoms relaxed, the pressure changes by +0.57 and −0.44 GPa, which is a bulk modulus of 25.2 GPa. Each 1% of volume changes a by 0.09% and c by 0.82%.", "The r²SCAN+rVV10 gap changes by −87 meV when squeezed and by +69 meV when stretched. Those make no single slope, as the top of the valence bands moves to another k-point when squeezed. The squeezed side alone gives a dE/d ln V of 4.37 eV and the stretched side 3.44, and neither counts as a result.", "The least direct gap changes by −35 meV when squeezed and by +33 meV when stretched, so its dE/d ln V is 1.70 eV and its dE/dP is −67.7 meV per GPa."]}, "run_times": {"this_property": ["r²SCAN+rVV10 relaxation in a fixed cell, 5 runs (6 atoms, 400 k-points): from 8 s (1 step) to 48 s (4 steps) on 4 vCPUs, summing to 2.5 min.", "r²SCAN+rVV10 single point with band energies, 3 runs (6 atoms): from 5 s (98 k-points, bands at 39 k-points) to 5 s (72 k-points, bands at 40 k-points) on 4 vCPUs (AMD EPYC), summing to 15 s.", "Together these used 11 vCPU-minutes."]}}